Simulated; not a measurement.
{"formula": "AgAsS", "space_group": "Pnma", "property": "Seebeck coefficient against doping and temperature", "of": {"carriers": "electrons"}, "method": {"name": "Boltzmann equation at a constant relaxation time, on r²SCAN's bands with spin–orbit coupling", "program": "The DFT code and BoltzTraP2 26.3.1", "known_error": "In our tests on six undoped semimetals at 300 K, it had the wrong sign in four, and missed the measured coefficients by 9 to 177 μV/K. In later tests with the DFT code on ScAs and WSi₂, whose bands overlap by over 1 eV, it had the right signs, and missed their small coefficients by up to 7 μV/K. In our tests on 18 doped crystals with gaps under 1 eV in r²SCAN, it missed 76 measured coefficients by 24 μV/K in the median, and nine in ten by under 100. Our checks add no k-points between the lines that a note describes, so a value can occasionally be off by several times what they show, above all where many bands cross near an edge, as in a supercell."}, "notes": ["Each mass is that of one parabolic band with as many electrons and the same conductivity or Seebeck coefficient. Those are of the electrons alone, and count the undoped crystal's own among them.", "While one sign of carrier conducts, the coefficient depends on how the relaxation time changes with energy, and not on its length. The second set of values has scattering in proportion to the density of states, which in doped crystals missed measurements by more, nearly always falling short, and sometimes had the wrong sign.", "Doping only moves the Fermi level in the static crystal's bands, which is crude at 10²¹ per cm³. Phonon drag and polarons are left out, and whether the crystal can be so doped or so heated isn't calculated.", "The remaining notes are on the crystal's structure and ground state.", "r²SCAN puts Cu's and Ag's filled d levels too high, so such a compound's gap is typically 0.6 to 1.1 eV too narrow, and can close."], "caution": "Some of these results are doubtful; see the notes after them.", "structure": {"cell": {"a": 12.029, "b": 3.863, "c": 6.048}, "sites": [["Ag", "4c", 0.1651, 0.25, 0.066], ["As", "4c", 0.0105, 0.25, 0.3648], ["S", "4c", 0.3431, 0.25, 0.2902]], "relaxed_in": "r²SCAN", "starting_structure": "a calculated one from the Materials Project"}, "values": {"net_doping_per_cm3": [1e+18, 1e+19, 1e+20, 1e+21], "seebeck_coefficient_microvolt_per_K": {"300 K": [-149, -251, -111, -34], "600 K": [-73, -153, -188, -61], "900 K": [-76, -101, -196, -81]}, "seebeck_coefficient_with_scattering_by_density_of_states_microvolt_per_K": {"300 K": [13, -172, -55, -41], "600 K": [45, -6, -102, -67], "900 K": [19, 6, -89, -87]}, "seebeck_coefficient_by_axis_microvolt_per_K": {"a": {"300 K": [-141, -236, -94, null], "600 K": [39, -53, -148, 2], "900 K": [128, 101, -85, -12]}, "b": {"300 K": [-154, -258, -117, -36], "600 K": [-106, -179, -196, -64], "900 K": [-130, -152, -214, -84]}, "c": {"300 K": [-115, -216, -66, -14], "600 K": [71, -10, -116, -18], "900 K": [134, 114, -51, -28]}}, "conductivity_over_relaxation_time_1e18_per_ohm_m_s": {"300 K": [0.25, 0.98, 8.7, 60], "600 K": [1.7, 2.0, 7.9, 59], "900 K": [4.4, 4.5, 8.4, 57]}, "conductivity_over_relaxation_time_by_axis_1e18_per_ohm_m_s": {"a": {"300 K": [0.066, 0.26, 2.0, null], "600 K": [0.48, 0.5, 1.6, 5.7], "900 K": [1.4, 1.3, 1.6, 5.1]}, "b": {"300 K": [0.61, 2.4, 22, 170], "600 K": [4.2, 4.8, 21, 170], "900 K": [10, 11, 22, 160]}, "c": {"300 K": [0.087, 0.32, 2.0, 4.5], "600 K": [0.57, 0.56, 1.5, 4.2], "900 K": [1.4, 1.3, 1.4, 3.9]}}, "undoped_seebeck_coefficient_microvolt_per_K": {"300 K": -27, "600 K": -63, "900 K": -73}, "undoped_seebeck_coefficient_with_scattering_by_density_of_states_microvolt_per_K": {"300 K": 102, "600 K": 50, "900 K": 20}, "undoped_seebeck_coefficient_by_axis_microvolt_per_K": {"a": {"300 K": -19, "600 K": 50, "900 K": 130}, "b": {"300 K": -33, "600 K": -96, "900 K": -128}, "c": {"300 K": 4, "600 K": 80, "900 K": 136}}, "undoped_conductivity_over_relaxation_time_1e18_per_ohm_m_s": {"300 K": 0.24, "600 K": 1.7, "900 K": 4.4}, "undoped_conductivity_over_relaxation_time_by_axis_1e18_per_ohm_m_s": {"a": {"300 K": 0.061, "600 K": 0.49, "900 K": 1.4}, "b": {"300 K": 0.57, "600 K": 4.1, "900 K": 10}, "c": {"300 K": 0.082, "600 K": 0.57, "900 K": 1.4}}, "undoped_carriers_of_each_sign_per_cm3": {"300 K": 1.2e+18, "600 K": 1.1e+19, "900 K": 3.3e+19}, "fermi_level_above_the_conduction_band_bottom_eV": {"300 K": [-0.05, 0.0, 0.09, 0.31], "600 K": [-0.07, -0.05, 0.06, 0.31], "900 K": [-0.09, -0.08, 0.02, 0.3]}, "conductivity_mass_in_electron_masses": {"300 K": [0.29, 0.3, 0.33, 0.47], "600 K": [0.34, 0.34, 0.36, 0.48], "900 K": [0.39, 0.39, 0.4, 0.49]}, "seebeck_mass_in_electron_masses": {"300 K": [0.74, 0.75, 0.88, 1.1], "600 K": [0.91, 0.92, 0.99, 1.0], "900 K": [1.0, 1.0, 1.0, 0.94]}, "highest_power_factor_over_relaxation_time_1e10_W_per_m_K2_s": {"300 K": 12, "600 K": 34, "900 K": 52}, "doping_at_that_power_factor_per_cm3": {"300 K": 4e+20, "600 K": 3e+20, "900 K": 4e+20}, "seebeck_coefficient_at_that_power_factor_microvolt_per_K": {"300 K": -62, "600 K": -124, "900 K": -142}, "with_a_coefficient_of_at_least_100_microvolt_per_K": {"highest_power_factor_over_relaxation_time_1e10_W_per_m_K2_s": {"300 K": 11}, "doping_at_that_power_factor_per_cm3": {"300 K": 1e+20}, "seebeck_coefficient_at_that_power_factor_microvolt_per_K": {"300 K": -101}}, "gap_of_these_bands_eV": 0.11}, "ground_state": {"method": "r²SCAN", "program": "dft", "energy_above_hull_meV_per_atom": 17, "magnetic_order": "none"}, "notes_on_the_results": {"notes": ["The undoped crystal's own electrons and holes change the coefficient by 10 μV/K or more up to 10¹⁹ per cm³ at 300 K, up to 10¹⁹ at 600 K and up to 10²⁰ at 900 K, and the second set's often at heavier doping and lower temperature too. Those values hang on the gap, and on giving electrons and holes the same relaxation time. r²SCAN usually makes a gap too narrow. HSE06 gives these bands a gap of 0.60 eV.", "The bands have a gap of 0.11 eV, against a gap of 0.11 eV without spin–orbit coupling. A narrow gap or an overlap can change much with the method, and these results with it.", "The sums count the calculated bands' states within 1.2 eV of the band edges, with BoltzTraP2's limit on the Fermi function's argument (fd._FD_XMAX) set to 60. For the second set, our script finds the mean squared velocity at each energy in bins of 0.005 meV, on up to eight randomly shifted k-meshes.", "BoltzTraP2 interpolated the bands from 1,001 k-points that symmetry leaves distinct, and misses further points near the edges by about 1 meV. The crystal's lattice planes lie up to 12.0 Å apart, so each k-point near a band edge was put on a line of 16 across the zone, at right angles to those planes. As a check, the sums were repeated with lines of half as many, and with a Fourier series that is smoother from one line to the next, and on a coarser mesh of the interpolated bands, each time with other random shifts. That changes the given tables of Seebeck coefficients and conductivities by 5% or less, with a coefficient's size taken as at least 86 μV/K and at most 500. Any that it changes by over 5%, or doesn't give, is null, as is an axis's coefficient wherever its conductivity is. So is any mass or power factor that rests on one, or itself changes by over 10%, or whose best doping isn't settled.", "The undoped values hang on the gap, and the coefficient above all on the assumption that electrons and holes have the same relaxation time. At 300, 600 and 900 K the two sets disagree even in its sign, so the bands alone don't settle it.", "The values without an axis are for grains of all orientations side by side. It can conduct under 5% as well along a and along c as it does at best, so the coefficient there is of little use, and a few carriers of the other sign can set it.", "The highest power factor is sought among the dopings of 10¹⁷ to 10²¹ per cm³ that give the coefficient the carriers' own sign, and leave the Fermi level within 0.5 eV of the gap. At 300 K its coefficient is under 100 μV/K in size, so the carriers' own conduction of heat would leave a poor thermoelectric."]}, "run_times": {"this_property": ["r²SCAN+SOC single point with band energies, 7 runs (12 atoms, 64 k-points): from 26 s (bands at 36 k-points) to 3.1 min (bands at 191 k-points) on 16 vCPUs, summing to 11 min.", "BoltzTraP2, band interpolation and Boltzmann transport, 4 runs (12 atoms, 8 bands): from 21 s to 30 s (both of those: 1,001 irreducible k-points) on 4 vCPUs (AMD EPYC), summing to 1.7 min.", "Together these used 3.0 vCPU-hours."]}}